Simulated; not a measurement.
{"formula": "Na4FeO4", "space_group": "P-1", "property": "surface energy and band edges", "of": {"face": "(1 -1 2)", "termination": "O (out of Na4O4), with Na (out of Na2FeO2) at 0.26 Å, NaFeO2 (out of Na2FeO2) at 1.71 Å, Na4O3 (out of Na4O4) at 2.07 Å and Na2FeO2 at 2.40 Å beneath it as cut"}, "method": {"name": "r²SCAN+U (U = 2.5 eV on Fe) on a slab", "program": "dft", "known_error": "Magnets with a gap are untested, and on ten faces of other crystals ionisation energies were on average 0.8 eV too low in r²SCAN and 0.4 eV off in HSE06, and up to 1.7 and 1.1 too low. No slab in those tests had a U."}, "notes": ["The slab was started in the crystal's magnetic order, and no other was tried at the face.", "The band edges are the crystal's own, and leave out the face's states in the gap.", "The moments are sizes, for each element's outermost atoms, however deep those lie. Each is within a sphere whose radius is about 0.4 of its atom's shortest bond, so a change in that bond at the face changes the value by that alone.", "The cut isn't flat, but goes round some atoms.", "The cut breaks 24.1 Na–O (2.28 to 2.97 Å) bonds per nm², for the two new faces together.", "In the slab's middle, the orbitals that have a U started from the crystal's own filling. Near its faces they went on from a thinner slab's, which had started from that too. The free atoms were slightly shaken. The outer ions' other fillings weren't searched, and one may lie lower.", "The slab is bare and stoichiometric. A learned potential (PET-OMat) chose its cut and starting positions, from which r²SCAN+U relaxed it, with its middle held. A reconstruction may have been missed.", "The remaining notes are on the crystal's structure and ground state.", "In our tests on oxides, the gap in r²SCAN with a U missed measured ones by 0.5 eV on average, and was about as often too wide as too narrow.", "r²SCAN+U can choose the wrong magnetic order, or give one to a crystal that really has none."], "caution": "Some of these results are doubtful; see the notes after them.", "values": {"surface_energy_J_per_m2": 0.72, "ionisation_energy_eV": 4.45, "electron_affinity_eV": 3.39, "gap_at_face_eV": 0.5, "filled_surface_states_above_valence_top_eV": 0.39, "empty_surface_states_below_conduction_bottom_eV": 0.17, "tensile_surface_stress_averaged_over_directions_N_per_m": 0.3, "outer_atoms_move_out_from_slab_middle_A": {"O": -0.18}, "moment_within_spheres_of_topmost_atoms_μB": {"Fe": 3.03}, "their_moment_within_spheres_in_the_crystal_μB": {"Fe": 3.06}}, "structure": {"cell": {"a": 5.728, "b": 5.734, "c": 8.14, "alpha": 72.28, "beta": 88.15, "gamma": 69.52}, "sites": [["Na", "2i", 0.2093, 0.0967, 0.3652], ["Na", "2i", 0.2295, 0.7504, 0.1655], ["Na", "2i", 0.2614, 0.2977, 0.9814], ["Na", "2i", 0.2774, 0.4519, 0.567], ["Fe", "2i", 0.2796, 0.9085, 0.748], ["O", "2i", 0.0297, 0.1888, 0.615], ["O", "2i", 0.0984, 0.7443, 0.8918], ["O", "2i", 0.4744, 0.0671, 0.7991], ["O", "2i", 0.4946, 0.3364, 0.3278]], "relaxed_in": "r²SCAN+U (U = 2.5 eV on Fe)", "starting_structure": "a measured one from the Crystallography Open Database", "slab": {"atoms": 288, "thickness_A": 17.6, "surface_cell": {"a": 11.59, "b": 18.83, "gamma": 81.7}}}, "ground_state": {"method": "r²SCAN+U", "program": "dft", "energy_above_hull_meV_per_atom": 0, "magnetic_order": "antiferromagnetic"}, "notes_on_the_results": {"notes": ["Relaxing moves Na atoms by up to 1.2 Å, so the values are of a face that has rearranged, and may no longer end as it was cut.", "A calculation of the band edges in HSE06 failed.", "The surface stress isn't converged with thickness: a thinner slab gives 0.5 N/m.", "Another cut of this face, which the learned potential puts about as low or lower, wasn't calculated to the end or failed a check."]}, "run_times": {"this_property": ["The learned potential PET-OMat, first guess at the structure, which DFT may not use (36 atoms): 12 s on 4 vCPUs (AMD EPYC).", "The learned potential PET-OMat, screening and relaxations of candidate slabs, 5 runs: from 5 s (at most 96 atoms) to 11 min (at most 200 atoms, 13 faces) on 16 vCPUs (AMD EPYC), summing to 22 min.", "r²SCAN+U relaxation in a fixed cell, 13 runs (spin-polarised): from 29 s (36 atoms, 32 k-points, 5 steps) to 17 min (216 atoms, 4 k-points, cell with vacuum, 6 steps) on 16 vCPUs, summing to 71 min.", "r²SCAN+U relaxation in a fixed cell (288 atoms, 4 k-points, spin-polarised, cell with vacuum, 8 steps): 28 min on 32 vCPUs (Intel Xeon).", "r²SCAN+U single point, 18 runs (spin-polarised): from 7 s (36 atoms, 32 k-points) to 22 min (180 atoms, 6 k-points, cell with vacuum) on 16 vCPUs, summing to 76 min.", "r²SCAN+U single point (288 atoms, 6 k-points, spin-polarised, cell with vacuum): 16 min on 32 vCPUs (Intel Xeon).", "r²SCAN+U single point with band energies, 4 runs (spin-polarised): from 10 s (36 atoms, 16 k-points, bands at 1 k-point) to 45 min (216 atoms, 9 k-points, bands at 14 k-points, cell with vacuum) on 16 vCPUs, summing to 55 min.", "r²SCAN+U single point with band energies (288 atoms, 6 k-points, bands at 10 k-points, spin-polarised, cell with vacuum): 39 min on 32 vCPUs (Intel Xeon).", "HSE06 single point with band energies (36 atoms, 16 k-points, bands at 1 k-point, spin-polarised): 54 s on 16 vCPUs (Intel Xeon).", "HSE06 single point, out of memory, 2 runs (spin-polarised, cell with vacuum): 26 s (180 atoms, 2 k-points) and 2.0 min (144 atoms, 4 k-points) on 16 vCPUs.", "HSE06 single point, 2 runs (72 atoms, 6 k-points, spin-polarised, cell with vacuum): 85 to 88 min each on 32 vCPUs (Intel Xeon).", "Together these used 198 vCPU-hours.", "These runs were for 5 cuts of its faces together."]}}